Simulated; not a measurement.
{"formula": "YCu2GeSi", "space_group": "I4mm", "property": "optical response and colour of a metal", "method": {"name": "r²SCAN", "program": "dft", "known_error": "In our tests on 21 metals, its reflectance near 633 nm missed the measured one by 4 percentage points in the median, but by 19 to 28 in copper, TiN and AuAl₂, and in an earlier test by 38 in VN."}, "notes": ["The spectrum is that of independent particles, without local fields or spin–orbit coupling. The free electrons' damping isn't calculated, but taken as 0.1 eV. The transitions between bands are smeared by 0.1 eV, and their lifetimes, which would smooth peaks and dips, are left out.", "A reflectance is a flat surface's at normal incidence, and the colour is that of its mirror reflection in daylight. They and ε are means over polarisations. The film is free-standing and has that mean ε, and the sunlight is AM1.5G. The sphere is far smaller than the wavelength, and a value for a range is a mean over photon energy. The dip is the lowest clear local minimum from 390 to 750 nm, and its place is only rough.", "r²SCAN puts the filled d bands of Cu too high, so any transitions from them begin too low, in a true metal by some tenths of an eV.", "The lowest plasmon is taken as the first energy at which ε₁ rises through zero with an ε₂ under 2, or under 5 if that zero is sharp. The strongest peak of energy loss can lie far higher. Over 8 eV ε₁ often grazes zero, so the plasmon can be many eV wide, and another zero could have counted. Its energy hasn't been tested against measurement."], "values": {"unscreened_plasma_energy_of_free_electrons_eV": 4.9, "least_unscreened_plasma_energy_over_polarisations_eV": 4.75, "polarisation_of_plasmon_and_onset": "none, as they are those of the mean ε", "lowest_plasmon_eV": 16.34, "interband_onset_eV": null, "reflectance_percent": {"450 nm": 49, "550 nm": 47, "633 nm": 52, "650 nm": 52}, "permittivity_at_633_nm": {"ε1": -0.15, "ε2": 18}, "dip_in_reflectance": {"wavelength_nm": 510, "reflectance_percent": 45}, "interband_ε2": {"0.5 eV": 23, "0.75 eV": 22, "1 eV": 22, "1.25 eV": 23, "1.5 eV": 24, "2 eV": 17, "3 eV": 14, "5 eV": 9.3}, "plasmonic_quality_−ε1/ε2_at_633_nm": 0.01, "colour_CIELAB": {"L*": 75, "a*": 4, "b*": 0, "C*": 4}, "sunlight_absorbed_by_an_opaque_piece_percent": 45, "daylight_through_a_10_nm_film_percent": 29, "width_of_hyperbolic_range_eV": 0.0, "absorption_of_a_small_sphere_in_water_um2_per_um3": {"400 to 700 nm": 16, "700 to 1350 nm": 5.9}, "mean_interband_ε2_from_800_to_2500_nm": 23}, "structure": {"cell": {"a": 3.999, "c": 10.079}, "sites": [["Y", "2a", 0, 0, 0], ["Cu", "4b", 0, 0.5, 0.2437], ["Ge", "2a", 0, 0, 0.382], ["Si", "2a", 0, 0, 0.6199]], "relaxed_in": "r²SCAN", "starting_structure": "a calculated one from the Open Quantum Materials Database"}, "ground_state": {"method": "r²SCAN", "program": "dft", "energy_above_hull_meV_per_atom": 0, "magnetic_order": "none"}, "notes_on_the_results": {"notes": ["The free electrons' plasma energy is 4.90 eV (5.0 across c and 4.8 along c). The mean ε₁ first rises through zero at 1.09 eV, but with an ε₂ of 22 that is too damped to count as a plasmon. The lowest zero that is sharp, or has little loss, is the plasmon at 16.34 eV.", "Up to 8 eV, the mean ε₂ of the transitions between bands has local peaks of 25 at 0.6 eV and 24 at 1.4 eV. It is already over 1 at 0.3 eV, the lowest energy that is looked at, so no onset is given. A clear window, in which it stays under 1 just above the plasmon, is looked for only where the plasmon lies under 5 eV.", "At 633 nm, by axis, ε is 1.0 + 16i across c and −2.5 + 21i along c. Depending on the polarisation, it reflects 49% across c and 57% along c, a contrast of 8 points.", "The absorption of a small sphere of it in water has no strong, clear peak between 0.5 and 5 eV, but rises to 55 μm² per μm³ by 5 eV. The sphere's plasmon needs ε₁ near −3.5 and a small ε₂.", "From 1.84 eV to 2.45 eV, ε₁ is negative for one polarisation and positive for another, and that is the widest of several such stretches. But to count as hyperbolic it has to be larger in size than ε₂ in both, and no such range is 0.05 eV wide. Within that stretch it comes nearest at 2.23 eV, where ε is 2.0 + 14i across c and −2.5 + 16i along c."]}, "run_times": {"this_property": ["r²SCAN single point with independent-particle optics (5 atoms, 864 k-points, 30 empty bands): 6.8 min on 4 vCPUs (AMD EPYC)."]}}